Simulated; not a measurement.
{"formula": "Na7O2I3", "space_group": "Cmmm", "property": "band gap", "method": {"name": "HSE06, without phonons or spin–orbit coupling, but for the values that name the coupling", "program": "dft", "known_error": "In our tests on 150 semiconductors to which it gave 1 to 4 eV, HSE06 missed the measured gap by 0.3 eV on average, and was up to about 1 eV too narrow in ionic ones."}, "notes": ["The change that spin–orbit coupling makes to the gap is from HSE06 made self-consistent with it.", "Coordinates of k are in the reciprocal axes of the conventional cell."], "caution": "The crystal's structure or ground state is in some doubt; see the notes after the results.", "values": {"band_gap_eV": 3.38, "gap_type": "direct", "valence_top_at": "Γ", "conduction_bottom_at": "Γ", "least_direct_gap_eV": 3.38, "band_gap_with_spin_orbit_eV": 3.33, "least_direct_gap_with_spin_orbit_eV": 3.33}, "structure": {"cell": {"a": 4.616, "b": 26.445, "c": 4.572}, "sites": [["Na", "2a", 0, 0, 0], ["Na", "4i", 0, 0.1729, 0], ["Na", "4i", 0, 0.4113, 0], ["Na", "4j", 0, 0.0888, 0.5], ["O", "4i", 0, 0.0879, 0], ["I", "2c", 0.5, 0, 0.5], ["I", "4j", 0, 0.3188, 0.5]], "relaxed_in": "r²SCAN+rVV10", "starting_structure": "a calculated one from the Alexandria database"}, "ground_state": {"method": "r²SCAN+rVV10", "program": "dft", "energy_above_hull_meV_per_atom": 24, "band_gap_eV": 2.61, "band_gap_with_spin_orbit_eV": 2.59, "magnetic_order": "none"}, "notes_on_the_results": {"notes": ["The valence bands are as high at the zone-boundary point k = (0, 1, 0), to within 0.01 eV.", "The remaining notes are on the crystal's structure and ground state.", "Another structure of this formula, one from OQMD in space group I4/mmm, lies 24 meV per atom below the crystal."]}, "run_times": {"this_property": ["HSE06 single point with band energies, 2 runs (12 atoms): 9 s (20 k-points, bands at 1 k-point) and 15 s (30 k-points, bands at 4 k-points) on 16 vCPUs (Intel Xeon).", "HSE06+SOC single point with band energies (12 atoms, 20 k-points, bands at 1 k-point): 67 s on 16 vCPUs (Intel Xeon).", "Together these used 24 vCPU-minutes."]}}